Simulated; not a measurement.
{"formula": "GaS", "space_group": "C2/m", "property": "lattice thermal conductivity", "of": {"temperature_K": 600}, "method": {"name": "the phonons' Boltzmann equation with three-phonon, four-phonon and isotope scattering, and wave-like tunnelling between branches, on forces from r²SCAN+rVV10", "program": "The DFT code, phono3py 4.13 and FourPhonon 1.3, with our own scripts for the force constants", "known_error": "In our test of r²SCAN+rVV10 near 300 K on 14 crystals of layers or chains, and none of molecules, it was typically a factor of 1.4 from the measured value, and mostly too high."}, "notes": ["The conductivity is a mean over directions, for the perfect lattice as it is at 0 K, whether or not that survives to this temperature.", "The force constants were fitted to the forces in 118 randomly displaced supercells, with Born charges found by perturbation theory with r²SCAN.", "Across weak bonds the value is the least sure: in three layered crystals, other random supercells moved it by 11 to 24%, and the ratio of the best direction to the worst by up to 37%.", "The strongest bonds set the cubic forces' share, which says little of a loosely held atom.", "The carriers' medians are weighted by the heat that each mode carries, and that of the free path needn't be the product of the other two. These medians follow whichever modes still carry the heat, so more scattering can raise them.", "The carriers' speed along a direction is only its part that way, and the figures that name no direction are of the mean.", "Branches are counted from the lowest at each wavevector.", "The phonons' mesh has 714 wavevectors, and a listed mode's share of the heat is that of all its equivalent wavevectors together. The modes nearest Γ also stand for the longer waves that the mesh misses, so their shares, and those of the lowest frequencies, depend on the mesh. The four-phonon rates are sampled at random, so the lifetime and share of a mode that is scattered mostly that way can be far off.", "Tunnelling between branches is in the conductivity, and is left out of the shares of the heat and of the medians.", "An element's sites are numbered in the order in which the structure lists them.", "Wavevectors q are in the reciprocal axes of the conventional cell.", "The remaining notes are on the crystal's structure and ground state.", "The gap in r²SCAN+rVV10 is typically 20 to 30% too narrow, by our tests."], "values": {"conductivity_W_per_m_K": 5.5, "conductivity_by_axis_W_per_m_K": {"a": 2.1, "b": 11, "c": 2.6}, "principal_conductivities_W_per_m_K": [0.7, 5.0, 11], "isotopically_pure_conductivity_W_per_m_K": 5.6, "conductivity_in_100_nm_grains_W_per_m_K": 3.9, "conductivity_by_axis_within_one_100_nm_grain_W_per_m_K": {"a": 1.3, "b": 7.8, "c": 1.8}, "frequency_below_which_heat_is_carried_in_100_nm_grains_cm-1": {"50%": 70, "90%": 128}, "percent_of_heat_by_the_lowest_three_branches_in_100_nm_grains": 49, "lattice_thermal_diffusivity_mm2_per_s": 3.0, "isochoric_heat_capacity_MJ_per_m3_K": 1.85, "heat_carriers": {"median_free_path_nm": 26, "median_speed_km_per_s": 2.1, "median_lifetime_ps": 11, "percent_of_heat_capacity_that_carries_half_the_heat": 2.7}, "heat_carriers_along_the_best_direction": {"median_speed_km_per_s": 1.8, "median_lifetime_ps": 11, "percent_of_heat_capacity_that_carries_half_the_heat": 2.6}, "heat_carriers_along_the_worst_direction": {"median_speed_km_per_s": 1.0, "median_lifetime_ps": 19, "percent_of_heat_capacity_that_carries_half_the_heat": 0.27}, "frequency_below_which_heat_is_carried_cm-1": {"50%": 58, "90%": 121}, "percent_of_heat_by_frequency_cm-1": {"0 to 20": 8, "20 to 40": 27, "40 to 60": 18, "60 to 80": 14, "80 to 100": 11, "100 to 120": 12, "120 to 140": 6, "over 140": 4}, "percent_of_heat_by_branch": {"1": 15, "2": 22, "3": 21, "4": 7, "5": 4, "6": 4, "7 to 36": 25}, "modes_that_carry_the_most_heat": [{"branch": 3, "at": "q = (0, 1/17, 1/7)", "equivalent_wavevectors": 4, "frequency_cm-1": 35, "speed_km_per_s": 4.8, "lifetime_ps": 50, "percent_of_heat": 3.1}, {"branch": 2, "at": "q = (0, 0, 1/7)", "equivalent_wavevectors": 2, "frequency_cm-1": 11, "speed_km_per_s": 2.7, "lifetime_ps": 260, "percent_of_heat": 2.7}, {"branch": 3, "at": "q = (1/3, 1/17, −1/7)", "equivalent_wavevectors": 4, "frequency_cm-1": 33, "speed_km_per_s": 4.7, "lifetime_ps": 25, "percent_of_heat": 1.7}, {"branch": 3, "at": "q = (0, 1/17, 0)", "equivalent_wavevectors": 2, "frequency_cm-1": 30, "speed_km_per_s": 5.2, "lifetime_ps": 39, "percent_of_heat": 1.7}, {"branch": 3, "at": "q = (1/3, 1/17, 0)", "equivalent_wavevectors": 4, "frequency_cm-1": 40, "speed_km_per_s": 4.5, "lifetime_ps": 21, "percent_of_heat": 1.4}, {"branch": 2, "at": "q = (0, 1/17, 0)", "equivalent_wavevectors": 2, "frequency_cm-1": 16, "speed_km_per_s": 3.0, "lifetime_ps": 91, "percent_of_heat": 1.3}, {"branch": 2, "at": "q = (1/3, 1/17, 0)", "equivalent_wavevectors": 4, "frequency_cm-1": 25, "speed_km_per_s": 2.9, "lifetime_ps": 46, "percent_of_heat": 1.2}, {"branch": 3, "at": "q = (1/3, 0, 0)", "equivalent_wavevectors": 2, "frequency_cm-1": 28, "speed_km_per_s": 4.3, "lifetime_ps": 31, "percent_of_heat": 1.2}], "heat_capacity_weighted_anharmonic_linewidth_percent_of_frequency": 1.5, "cubic_forces_at_classical_thermal_displacements_percent_of_harmonic": 24, "four_phonon_percent_of_heat_carrying_phonons_scattering": 17, "tunnelling_percent_of_conductivity": 3}, "structure": {"cell": {"a": 16.001, "b": 3.58, "c": 9.395, "beta": 103.98}, "sites": [["Ga", "4i", 0.0686, 0, 0.0905], ["Ga", "4i", 0.2503, 0, 0.7007], ["Ga", "4i", 0.3631, 0, 0.5715], ["S", "4i", 0.0473, 0, 0.3321], ["S", "4i", 0.3448, 0, 0.3185], ["S", "4i", 0.3417, 0, 0.936]], "relaxed_in": "r²SCAN+rVV10", "starting_structure": "a calculated one from the Alexandria database"}, "ground_state": {"method": "r²SCAN+rVV10", "program": "dft", "energy_above_hull_meV_per_atom": 36, "magnetic_order": "none"}, "notes_on_the_results": {"notes": ["The direction of the lowest principal value lies 34° from a.", "The conductivity would be 25% higher without four-phonon scattering, and 11% lower in the relaxation-time approximation.", "Our own correction for the longest sound waves, which phono3py's mesh samples poorly, gives 8% of the conductivity.", "The grains' walls are taken to scatter every phonon. The conductivity in grains includes 0.15 W/(m K) of tunnelling, which was calculated again with the walls' scattering added to the modes' widths. The values by axis within one grain include tunnelling.", "By the fitted force constants, the lowest optical mode at Γ is 66 cm⁻¹, with 72% of its kinetic energy on Ga (31% on Ga3 and 31% on Ga2) and 28% on S (12% on S1); and the lowest mode of the waves that double the cell, at q = (0, 0, 1/2), is 19 cm⁻¹, with 64% of its kinetic energy on Ga (46% on Ga1 and 11% on Ga2) and 36% on S (18% on S3 and 11% on S1). Under 40 cm⁻¹ the fit can be off by tens of cm⁻¹, and can hide a weak instability. A mode can be low because its atoms are heavy, so these shares needn't show which atom is held most loosely.", "A separate calculation of its harmonic spectrum, by frozen waves, found no imaginary mode at its own wavevectors.", "The remaining notes are on the crystal's structure and ground state.", "The crystal lies 36 meV per atom above another structure of this formula, a measured one (COD 9008966) in space group P6_3/mmc."]}, "run_times": {"this_property": ["Drawing of randomly displaced supercells: 1 s on 4 vCPUs (AMD EPYC).", "r²SCAN+rVV10 single point, 122 runs: from 6 s (36 atoms, 2×2×2 k-mesh) to 26 s (60 atoms, 18 k-points) on 16 vCPUs (AMD EPYC), summing to 23 min.", "r²SCAN DFPT permittivity and Born charges with their ground state (12 atoms, 60 k-points, further k-points of its own for the field's response): 36 s on 16 vCPUs (AMD EPYC).", "phono3py and FourPhonon, phonon Boltzmann transport with three-phonon scattering and randomly sampled four-phonon processes, after a fit of force constants to given forces (12 atoms, 714 three-phonon q-points): 6.8 min on 16 vCPUs (AMD EPYC).", "Together these used 8.0 vCPU-hours."]}}